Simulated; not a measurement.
{"formula": "CaCuAsO4", "space_group": "Imma", "property": "Seebeck coefficient against doping and temperature", "of": {"carriers": "electrons"}, "method": {"name": "Boltzmann equation at a constant relaxation time, on HSE06's bands with spin–orbit coupling, as our own script fitted them to its levels and r²SCAN's", "program": "The DFT code and BoltzTraP2 26.3.1", "known_error": "In our only tests with gaps over 1 eV in r²SCAN, on three oxides and TiCoSb, whose gaps reach 2.2 eV, it fell short of all 14 measured coefficients, typically by a third."}, "notes": ["BoltzTraP2 interpolated the bands from 176 k-points that symmetry leaves distinct, and misses further points near the edges by about 2 meV.", "Each mass is that of one parabolic band with as many electrons and the same conductivity or Seebeck coefficient.", "The values without an axis are for grains of all orientations side by side.", "While one sign of carrier conducts, the coefficient depends on how the relaxation time changes with energy, and not on its length. The second set of values has scattering in proportion to the density of states, which in doped crystals missed measurements by more, nearly always falling short, and sometimes had the wrong sign.", "The highest power factor is sought among the dopings of 10¹⁷ to 10²¹ per cm³ that give the coefficient the carriers' own sign, and leave the Fermi level within 0.5 eV of the gap.", "Doping only moves the Fermi level in the static crystal's bands, which is crude at 10²¹ per cm³. Phonon drag and polarons are left out, and whether the crystal can be so doped or so heated isn't calculated.", "The remaining notes are on the crystal's structure and ground state.", "r²SCAN binds monovalent Cu in oxides too weakly against divalent Cu and the metal, by about 0.1 eV for each Cu atom in our test against measurement. So it makes Cu₂O unstable against CuO and Cu, though the real one is stable.", "r²SCAN puts Cu's and Ag's filled d levels too high, so such a compound's gap is typically 0.8 to 1.5 eV too narrow, and can close."], "values": {"net_doping_per_cm3": [1e+18, 1e+19, 1e+20, 1e+21], "seebeck_coefficient_microvolt_per_K": {"300 K": [-447, -253, -92, -21], "600 K": [-536, -340, -157, -44], "900 K": [-589, -392, -202, -67]}, "seebeck_coefficient_with_scattering_by_density_of_states_microvolt_per_K": {"300 K": [-397, -208, -64, -5], "600 K": [-488, -293, -118, -11], "900 K": [-539, -342, -156, -21]}, "seebeck_coefficient_by_axis_microvolt_per_K": {"a": {"300 K": [-447, -253, -91, -23], "600 K": [-536, -340, -156, -49], "900 K": [-590, -392, -203, -77]}, "b": {"300 K": [-451, -258, -97, -25], "600 K": [-545, -348, -165, -50], "900 K": [-600, -403, -213, -75]}, "c": {"300 K": [-444, -251, -90, -18], "600 K": [-533, -336, -153, -36], "900 K": [-583, -386, -196, -54]}}, "conductivity_over_relaxation_time_1e18_per_ohm_m_s": {"300 K": [0.042, 0.42, 4.1, 34], "600 K": [0.041, 0.41, 4.0, 33], "900 K": [0.04, 0.4, 3.9, 33]}, "conductivity_over_relaxation_time_by_axis_1e18_per_ohm_m_s": {"a": {"300 K": [0.04, 0.4, 3.9, 33], "600 K": [0.039, 0.39, 3.8, 33], "900 K": [0.038, 0.38, 3.7, 33]}, "b": {"300 K": [0.026, 0.26, 2.7, 27], "600 K": [0.027, 0.27, 2.7, 27], "900 K": [0.027, 0.27, 2.7, 27]}, "c": {"300 K": [0.06, 0.6, 5.7, 41], "600 K": [0.057, 0.57, 5.5, 41], "900 K": [0.054, 0.54, 5.3, 39]}}, "fermi_level_above_the_conduction_band_bottom_eV": {"300 K": [-0.07, 0.0, 0.11, 0.48], "600 K": [-0.19, -0.07, 0.08, 0.47], "900 K": [-0.34, -0.16, 0.05, 0.46]}, "conductivity_mass_in_electron_masses": {"300 K": [0.67, 0.67, 0.69, 0.83], "600 K": [0.69, 0.69, 0.7, 0.84], "900 K": [0.71, 0.71, 0.72, 0.86]}, "seebeck_mass_in_electron_masses": {"300 K": [0.69, 0.7, 0.7, 0.71], "600 K": [0.7, 0.7, 0.7, 0.74], "900 K": [0.7, 0.7, 0.7, 0.77]}, "highest_power_factor_over_relaxation_time_1e10_W_per_m_K2_s": {"300 K": 3.7, "600 K": 10, "900 K": 18}, "doping_at_that_power_factor_per_cm3": {"300 K": 5e+19, "600 K": 1e+20, "900 K": 2e+20}, "seebeck_coefficient_at_that_power_factor_microvolt_per_K": {"300 K": -133, "600 K": -138, "900 K": -138}, "gap_of_these_bands_eV": 2.98}, "structure": {"cell": {"a": 5.829, "b": 7.667, "c": 8.002}, "sites": [["Ca", "4a", 0, 0, 0], ["Cu", "4c", 0.25, 0.25, 0.25], ["As", "4e", 0, 0.25, 0.6052], ["O", "8h", 0, 0.0644, 0.713], ["O", "8i", 0.2453, 0.25, 0.4807]], "relaxed_in": "r²SCAN", "starting_structure": "a calculated one from the Alexandria database"}, "ground_state": {"method": "r²SCAN", "program": "dft", "energy_above_hull_meV_per_atom": 87, "magnetic_order": "none"}, "notes_on_the_results": {"notes": ["The bands are r²SCAN's, corrected by a fit to HSE06's own levels at 38 k-points. Near the edges the fit misses a point that is left out of it by about 4 meV, on average.", "The bands have a gap of 2.98 eV, against a gap of 1.81 eV in r²SCAN with spin–orbit coupling.", "Within 0.3 eV of their bottom, the conduction bands have minima at Γ (one valley)."]}, "run_times": {"this_property": ["r²SCAN+SOC single point with band energies, 5 runs (14 atoms, 45 k-points): from 10 s (bands at 8 k-points) to 1.8 min (bands at 99 k-points) on 16 vCPUs (Intel Xeon), summing to 3.0 min.", "Gaussian-process model of a hybrid's correction to the bands, 3 runs: 1 to 2 s each on 4 vCPUs (AMD EPYC), summing to 4 s.", "HSE06+SOC single point with band energies, 2 runs (14 atoms, 3×3×3 k-mesh, light settings): 90 s (bands at 12 k-points) and 2.2 min (bands at 18 k-points) on 16 vCPUs (Intel Xeon).", "BoltzTraP2, band interpolation and Boltzmann transport (14 atoms, 4 bands, 176 irreducible k-points): 3 s on 4 vCPUs (AMD EPYC).", "BoltzTraP2, band interpolation and search for valleys (14 atoms, 4 bands, 176 irreducible k-points): 2 s on 4 vCPUs (AMD EPYC).", "Together these used 1.8 vCPU-hours."]}}